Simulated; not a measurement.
{"formula": "Y5PSe4", "space_group": "I4/mmm", "property": "Bader charges", "method": {"name": "r²SCAN, with Bader's analysis of the density", "program": "our DFT code", "known_error": "In our tests on over 100 crystals, our DFT code's and VASP's mean charges of an element differed by 0.01 e in the median, and by about 0.3 e at most, in perchlorates, where our DFT code's match a calculation with all the electrons."}, "notes": ["Sites are numbered by element in the order of the structure's list, and are given only where an element's atoms differ by 0.05 e or more.", "A Bader charge is not an oxidation state: in a salt it's usually smaller, and in an alloy it also counts how the atoms share the space.", "Our own script averages the atoms' charges, and gives any maximum of the density on a bond between two like atoms of a non-metal or metalloid to those atoms.", "Electrons between the atoms, as in an electride, count as an atom's unless the density has a maximum there."], "structure": {"cell": {"a": 4.042, "c": 29.036}, "sites": [["Y", "2a", 0, 0, 0], ["Y", "4e", 0, 0, 0.205], ["Y", "4e", 0, 0, 0.4068], ["P", "2b", 0, 0, 0.5], ["Se", "4e", 0, 0, 0.102], ["Se", "4e", 0, 0, 0.3043]], "relaxed_in": "r²SCAN", "starting_structure": "a calculated one from the Alexandria database"}, "values": {"mean_charges_e": {"Y": 1.72, "P": -2.1, "Se": -1.62}, "charges_of_unlike_sites_e": {"Y1": 1.76, "Y2": 1.67, "Y3": 1.75, "Se1": -1.58, "Se2": -1.67}, "mean_basin_volumes_Å3": {"Y": 16.0, "P": 31.5, "Se": 31.5}}, "ground_state": {"method": "r²SCAN", "program": "our DFT code", "energy_above_hull_meV_per_atom": 26, "magnetic_order": "none"}, "run_times": {"this_property": ["Our DFT code, r²SCAN single point with Bader charges (10 atoms, 400 k-points): 23 s on 4 vCPUs (AMD EPYC)."]}}